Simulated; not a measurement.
{"formula": "FeRuAl2", "space_group": "P4/mmm", "property": "magnetic moments under pressure", "method": {"name": "r²SCAN, from cells of slightly less and more volume with the shape and atoms relaxed, at 0 K", "program": "dft", "known_error": "In our tests of r²SCAN on three strongly magnetic metals, the net moment's fall with pressure was within 12% of the measured one in two of them, but three times too small in YFe₂, and in 29 crystals whose d ln m/d ln V was 1 or more, another meta-GGA found no magnetic order in half, and typically differed by a factor of two in the rest."}, "notes": ["The remaining notes are on the crystal's structure and ground state.", "r²SCAN puts the magnetic metals Cr, Fe and Co too low in energy beside many of their compounds, so one that has been made can seem unstable, most of all where that element is among its competing phases.", "r²SCAN can give a metal moments that are too large, or that the real one lacks, and can choose the wrong order."], "caution": "Some of these results are doubtful; see the notes after them.", "structure": {"cell": {"a": 4.193, "c": 2.931}, "sites": [["Fe", "1a", 0, 0, 0], ["Ru", "1c", 0.5, 0.5, 0], ["Al", "2e", 0, 0.5, 0.5]], "relaxed_in": "r²SCAN", "starting_structure": "a calculated one from the Alexandria database"}, "values": {"log_moment_slope_with_log_volume": 1.31, "hydrostatic_bulk_modulus_GPa": 176}, "ground_state": {"method": "r²SCAN", "program": "dft", "energy_above_hull_meV_per_atom": 109, "magnetic_order": "antiferromagnetic"}, "notes_on_the_results": {"notes": ["Those differ slightly, which adds to the error of any difference between the runs, and can by itself fail a check.", "With 2% less and more volume (steps of 0.02 in ln V), and the shape and atoms relaxed, in the same magnetic order, the pressure changes by +3.68 and −3.38 GPa, which is a bulk modulus of 176 GPa. Each 1% of volume changes a by 0.34% and c by 0.32%.", "The integral of the spin density's size, which is 0.65 μB per atom, changes by −2.69% when squeezed and by +2.57% when stretched, so d ln m/d ln V is 1.31.", "Its elastic constants didn't settle whether the structure is mechanically stable, and these results are for it with its symmetry kept.", "The remaining notes are on the crystal's structure and ground state.", "In its magnetic order, a distortion strains the crystal by up to 0.3%, which is averaged out in the structure that is given."]}, "run_times": {"this_property": ["r²SCAN relaxation in a fixed cell, 5 runs (8 atoms, 840 k-points, spin-polarised, 1 step): 6 to 16 s each on 16 vCPUs, summing to 58 s.", "r²SCAN relaxation in a fixed cell (8 atoms, 840 k-points, spin-polarised, 1 step): 21 s on 16 vCPUs (Intel Xeon).", "Together these used 21 vCPU-minutes."]}}